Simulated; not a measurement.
{"formula": "RbZn4(BO3)3", "space_group": "P2/c", "property": "point defect", "of": {"defect": "interstitial Zn"}, "method": {"name": "HSE06 supercell at one k-point, with the atoms held where r²SCAN left them after a search in PBEsol, and corrected for its size", "program": "VASP 6.6.1, with our DFT code for the band gap and the permittivities, and pydefect 0.10.1 for the correction"}, "notes": ["Charges from +2 to 0 were calculated, in a supercell of 68 atoms whose images lie 8.5 Å apart. There, at one mean-value k-point, away from Γ, VASP relaxed seven defect structures with PBEsol, and then, with r²SCAN, the best at each charge that the defect held. A relaxation stops, often at its first step in the second functional, once it is predicted to gain under 4 meV more in the first or 8 meV in the second, and that gain is counted. One that runs out of steps may have up to 50 meV left. The size correction (after Kumagai and Oba) uses a static permittivity of 6.7 to 8.2 by axis.", "Only its likeliest places were calculated, so a lower one may have been missed. Only the nearest neighbours are listed, so longer bonds may be left out.", "The remaining notes are on the crystal's structure and ground state.", "The gap in r²SCAN is typically 20 to 30% too narrow, by our tests."], "caution": "Some of these results are doubtful; see the notes after them.", "structure": {"cell": {"a": 6.854, "b": 5, "c": 12.696, "beta": 92.46}, "sites": [["Rb", "2e", 0, 0.2289, 0.25], ["Zn", "4g", 0.209, 0.3348, 0.5609], ["Zn", "4g", 0.487, 0.1494, 0.1246], ["B", "2f", 0.5, 0.6538, 0.25], ["B", "4g", 0.1897, 0.1531, 0.9535], ["O", "2f", 0.5, 0.3773, 0.25], ["O", "4g", 0.0436, 0.2525, 0.8914], ["O", "4g", 0.2628, 0.1057, 0.4381], ["O", "4g", 0.2737, 0.2956, 0.0378], ["O", "4g", 0.4065, 0.2087, 0.669]], "relaxed_in": "r²SCAN", "starting_structure": "a measured one from the Crystallography Open Database"}, "values": {"host_band_gap_eV": 4.76, "stable_charges": [2, 0], "further_charges_may_be_stable": true, "transition_levels": [{"charges": "+2/0", "above_valence_band_eV": 3.25, "below_conduction_band_eV": 1.51}]}, "ground_state": {"method": "r²SCAN", "program": "our DFT code", "energy_above_hull_meV_per_atom": 4, "magnetic_order": "none"}, "notes_on_the_results": {"notes": ["VASP then ran HSE06 on three of the defect's structures and on the perfect cell, with the atoms held. Those are the states that were stable in r²SCAN or might become so, and the hybrid hasn't tested any other charge. The valence-band top is the perfect cell's highest level, moved by r²SCAN's step from its k-point to the true top, and the gap of 4.8 eV is HSE06's by our DFT code.", "As the Fermi level rises through the gap, the defect's charge goes from +2 to 0. (+2/0) lies 3.25 eV above the valence-band top and 1.51 eV below the conduction-band bottom. It takes more than one electron at once, but there the charge +1 lies 0.04 eV higher, so near that a negative U isn't shown. No negative state was found to be stable in the gap.", "Counting from the valence-band top, the study from r²SCAN's energies, in the same gap, has (+2/0) at 3.16 eV.", "At a charge of +2, it has 3 O at 1.85 to 1.98 Å. At a charge of 0, it has 2 O at 2.11 to 2.57 Å, and one Rb atom has moved 0.7 Å away from it.", "No run was made at a negative charge, since the search stops where PBEsol shows no level of the defect's own for more electrons, so such a state isn't ruled out.", "HSE06 often makes so wide a gap too narrow, by a few tenths of an eV or, in the widest, by over 2 eV, so levels may lie further from one edge or both than is given, and one just inside the true gap may be missed."], "on_the_method": {"known_error": "This sort of defect wasn't checked systematically, but donors' levels deeper than 0.1 eV were 0.3 eV from measured ones on average, and anion vacancies' 0.5 eV."}}, "run_times": {"this_property": ["Our DFT code, r²SCAN single point (34 atoms, 24 k-points): 45 s on 4 vCPUs (Intel Xeon).", "Our DFT code, HSE06 single point with band energies (34 atoms, 18 k-points, bands at 1 k-point): 2.6 min on 16 vCPUs (Intel Xeon).", "Our DFT code, r²SCAN single point with band energies (34 atoms, 50 k-points, bands at 4 k-points): 18 s on 16 vCPUs (Intel Xeon).", "Our DFT code, r²SCAN DFPT Γ-point phonons, permittivity and Born charges with their ground state (34 atoms, 24 k-points, further k-points of its own for the field's response): 3.3 min on 16 vCPUs (Intel Xeon).", "pydefect, finite-size charge corrections, 9 runs: 2 to 3 s each on 4 vCPUs (AMD EPYC), summing to 21 s.", "Its runs, timed or not, include those on the perfect crystal, and the semilocal search for the defect's structures."]}}